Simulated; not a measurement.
{"material": "amorphous SiO₂/largely crystalline HfO₂ with an oxide layer of 75% Pb and 25% Sc", "family": "dipole layers between amorphous silica and largely crystalline hafnia", "design": {"dopant": "Sc", "codopant": "Pb", "share": 75}, "added_cations_1e14_per_cm2": {"Pb": 5.44, "Sc": 1.81}, "method": "Learned potentials made this structure. NEP89 quenched the two films, and PET-MAD relaxed them, and then, with every mass set to 25 u, melted the middle of the stack at 5000 K, held it at 3200 K for 4.5 ps, cooled it to 1400 K in 9 ps and then to 100 K, and relaxed it. r²SCAN at 500 eV (PAW, Γ point, dipole correction) then relaxed it for up to 12 steps, towards 0.12 eV/Å. Atoms tagged 0 stayed where the potentials put them, and those tagged 2 moved as one body. The undoped stacks' and crystalline oxides' values were calculated beforehand in the DFT code, with the same PAW files. A threshold shift is the vacuum step of a blank, which is the same stack with a layer of HfO₂, less this stack's.", "check_against_measurements": "This method missed its check: for six elements, differences between mean shifts were 0.32 V off, where 0.25 was allowed and predicting no change gives 0.44. That supports a large change's direction, and not its size. The other quantities are unchecked. No measured shift was compared for Pb. Measured with Sc alone, in other stacks: −0.05 V for a whole film of its oxide, with fixed charge taken out (Adachi et al., ECS Transactions 11(4), 157, 2007).", "limits": "There is no silicon channel, gate metal or fixed charge, and the layer was put at the interface by hand. The potentials have no explicit long-range electrostatics. PET-MAD's energies favour large dipoles more than r²SCAN's do, so it probably exaggerates differences between layers. The slab's free faces can set its gap. The melt's height is fixed by an assumed volume for each oxide, which the added thickness mostly repeats.", "note": "This is one small glass. Its step scatters from glass to glass by 0.6 to 1.2 V, depending on the layer, so only the mean of many is a prediction. A state's shares are as the DFT code divides it among the atoms, and another division would give other shares.", "zero_of_the_shifts": "The blank only adds HfO₂ to HfO₂, which should shift nothing, yet its vacuum step lies 0.26 ± 0.05 V from that of the stack with no layer, for an unknown cause. So the zero of these shifts is unsure by about that much, and those from the blank were mostly more negative than the measured ones.", "threshold_shift_of_all_cells_V": {"mean": -0.781, "standard_error": 0.069, "cells": 127, "mean_from_the_stack_with_no_layer": -0.507}, "r2SCAN": {"vacuum_step_hafnia_less_silica_eV": 0.837, "slab_gap_eV": 2.449, "highest_filled_state_shares": {"O": 0.91, "Si": 0.01, "Hf": 0.02, "Pb": 0.06, "Sc": 0.01}, "lowest_empty_state_shares": {"O": 0.43, "Si": 0.05, "Hf": 0.0, "Pb": 0.52, "Sc": 0.0}, "threshold_shift_V": -2.176, "largest_force_left_eV_per_angstrom": 0.118, "dopants": {"Pb": {"effective_coordination_number": 3.53, "oxygen_bond_angstrom": 2.372, "share_of_its_oxygens_on_Si": 0.5, "share_of_its_oxygens_on_Hf": 0.6}, "Sc": {"effective_coordination_number": 4.72, "oxygen_bond_angstrom": 2.036, "share_of_its_oxygens_on_Si": 0.4, "share_of_its_oxygens_on_Hf": 0.7}}, "Si_O_Si_bridges": 42, "oxygens_on_one_Si": 12, "O_O_bonds": 0}, "structure_from_the_learned_potentials": {"cell_angstrom": [10.5, 10.5, 30.0], "elements": "O Si O O O O Si O O O Si O O O Si O O Si O Si O Si O O O Si O Si Si O Si Si O O O O Si O O O O O Si O O O O O Si Si Si Si O O O O O O O O Si O O Si Si Si O O Si O Si O Hf O O O Hf Hf Hf O O O Hf Hf O O O Hf Hf O O Hf O O O O Hf O O Hf Hf Hf O O O O O O Hf O Hf O O O O O Hf O Hf Hf O Hf O Hf O O O O O O Hf O Hf O O O O O Hf Hf O O O O Pb Sc Pb O O O O O Pb Sc O O O Pb Pb Pb O", "tags": "10101111011001011011101010001011110111000010000100101010010000010110110022222221112212211212111112211222112221112121212121212121221122121211121111111111111111111", "positions_angstrom": [[5.28, 2.339, 12.455], [9.276, 6.598, 9.034], [1.312, 10.32, 10.577], [2.996, 5.014, 5.317], [7.589, 2.689, 11.206], [8.229, 8.664, 11.513], [10.434, 5.339, 12.592], [5.271, 10.475, 13.641], [1.563, 6.036, 7.048], [8.395, 6.294, 10.337], [0.116, 0.629, 11.417], [9.256, 2.443, 7.601], [2.486, 1.594, 9.041], [4.153, 9.105, 15.574], [8.118, 1.306, 7.49], [9.14, 0.57, 10.643], [4.066, 5.781, 12.222], [5.619, 5.34, 8.588], [3.756, 0.493, 11.388], [2.762, 0.339, 10.086], [10.248, 4.2, 13.693], [3.418, 9.474, 7.571], [2.851, 3.987, 13.756], [8.483, 7.932, 8.516], [4.609, 1.259, 15.949], [4.455, 5.193, 6.02], [5.246, 6.572, 5.658], [1.819, 4.564, 6.384], [5.112, 0.764, 12.238], [4.248, 5.209, 7.678], [9.486, 7.037, 15.846], [0.878, 3.593, 10.513], [1.459, 5.946, 12.657], [10.326, 4.692, 11.089], [0.328, 7.123, 8.98], [6.496, 6.953, 11.97], [5.144, 10.346, 15.329], [2.362, 4.076, 11.024], [0.644, 3.569, 8.889], [4.739, 2.2, 7.734], [10.146, 8.079, 6.606], [4.772, 8.794, 6.995], [8.172, 7.095, 11.744], [6.522, 4.073, 8.069], [7.016, 1.912, 6.456], [3.622, 9.763, 9.174], [6.17, 6.789, 8.116], [6.434, 0.375, 11.23], [5.922, 2.996, 6.978], [5.887, 7.631, 6.742], [7.695, 1.255, 10.5], [8.675, 8.676, 7.09], [0.021, 0.083, 12.905], [8.685, 10.321, 7.139], [0.568, 2.177, 11.21], [0.257, 4.085, 6.281], [2.465, 3.141, 6.906], [9.239, 6.456, 12.74], [2.119, 8.528, 7.424], [7.323, 1.287, 8.905], [10.026, 3.853, 7.735], [3.101, 0.407, 6.838], [5.366, 3.873, 5.718], [5.58, 5.606, 11.765], [0.922, 7.451, 7.487], [6.761, 2.994, 12.595], [6.491, 4.58, 12.606], [9.201, 5.213, 8.135], [2.711, 4.866, 12.443], [5.5, 5.306, 10.168], [3.167, 1.871, 7.586], [7.318, 8.254, 6.252], [9.714, 2.435, 23.154], [8.359, 9.439, 24.614], [3.109, 5.934, 24.624], [8.359, 5.934, 24.615], [9.727, 5.934, 23.147], [7.058, 4.182, 24.253], [9.727, 9.436, 23.145], [9.572, 2.421, 21.069], [0.198, 7.411, 14.877], [6.941, 7.659, 19.997], [1.812, 7.684, 24.254], [7.064, 7.685, 24.245], [7.063, 10.362, 19.351], [8.301, 0.699, 22.664], [5.909, 2.437, 24.682], [5.456, 5.223, 17.474], [0.495, 9.756, 17.902], [3.051, 4.177, 22.673], [9.123, 8.663, 18.624], [1.804, 0.687, 24.261], [1.898, 8.418, 17.323], [4.588, 9.568, 20.993], [4.207, 6.466, 18.68], [4.189, 6.081, 16.158], [7.226, 8.649, 17.68], [0.657, 2.435, 24.683], [5.58, 4.182, 22.869], [5.541, 0.827, 20.332], [8.553, 4.997, 17.521], [4.475, 5.935, 23.151], [0.331, 4.182, 22.871], [5.919, 5.94, 24.674], [1.595, 2.337, 19.81], [6.903, 4.13, 16.4], [3.063, 7.687, 22.669], [5.579, 0.689, 22.869], [4.462, 2.436, 23.16], [9.702, 4.043, 19.002], [0.384, 2.59, 18.065], [9.496, 3.279, 16.596], [5.92, 9.433, 24.675], [8.649, 5.692, 15.407], [5.59, 7.686, 22.857], [7.121, 2.182, 20.413], [7.058, 0.688, 24.252], [4.284, 2.285, 21.074], [4.474, 9.436, 23.153], [3.746, 7.846, 17.089], [3.1, 2.438, 24.642], [2.512, 0.772, 20.478], [8.302, 4.176, 22.665], [8.364, 4.006, 20.534], [0.668, 5.938, 24.678], [6.566, 10.052, 16.112], [3.108, 9.438, 24.625], [4.605, 5.981, 21.11], [0.331, 0.689, 22.87], [3.05, 0.698, 22.674], [5.0, 7.663, 20.167], [10.367, 10.086, 15.947], [1.806, 4.182, 24.26], [8.351, 2.437, 24.633], [7.168, 4.673, 19.061], [0.341, 7.686, 22.86], [4.717, 3.4, 17.986], [8.314, 7.687, 22.66], [8.696, 0.742, 20.32], [8.81, 7.74, 20.45], [9.455, 9.51, 21.092], [0.667, 9.432, 24.676], [1.573, 0.938, 17.471], [9.328, 5.886, 20.969], [6.465, 8.746, 10.171], [8.717, 3.803, 14.84], [3.191, 4.307, 20.258], [7.562, 2.477, 13.865], [5.183, 8.704, 18.235], [9.703, 0.941, 18.62], [8.389, 8.254, 15.964], [6.951, 6.667, 17.467], [1.922, 5.075, 15.485], [3.32, 1.955, 17.368], [9.906, 6.471, 17.34], [1.966, 3.472, 17.17], [1.427, 9.866, 19.773], [1.383, 9.264, 14.491], [8.626, 10.093, 14.516], [6.572, 2.096, 17.283], [4.013, 0.823, 19.02]]}, "structure_after_r2SCAN": {"cell_angstrom": [10.5, 10.5, 30.0], "elements": "O Si O O O O Si O O O Si O O O Si O O Si O Si O Si O O O Si O Si Si O Si Si O O O O Si O O O O O Si O O O O O Si Si Si Si O O O O O O O O Si O O Si Si Si O O Si O Si O Hf O O O Hf Hf Hf O O O Hf Hf O O O Hf Hf O O Hf O O O O Hf O O Hf Hf Hf O O O O O O Hf O Hf O O O O O Hf O Hf Hf O Hf O Hf O O O O O O Hf O Hf O O O O O Hf Hf O O O O Pb Sc Pb O O O O O Pb Sc O O O Pb Pb Pb O", "tags": "10101111011001011011101010001011110111000010000100101010010000010110110022222221112212211212111112211222112221112121212121212121221122121211121111111111111111111", "positions_angstrom": [[5.218, 2.564, 12.284], [9.276, 6.598, 9.034], [1.294, 10.382, 10.581], [2.996, 5.014, 5.317], [7.528, 2.9, 11.106], [8.252, 8.792, 11.292], [10.371, 5.509, 12.52], [5.242, 10.762, 13.607], [1.563, 6.036, 7.048], [8.338, 6.31, 10.292], [0.141, 0.777, 11.406], [9.256, 2.443, 7.601], [2.486, 1.594, 9.041], [4.075, 9.424, 15.478], [8.118, 1.306, 7.49], [9.177, 0.82, 10.615], [3.995, 6.075, 12.119], [5.619, 5.34, 8.588], [3.774, 0.583, 11.337], [2.756, 0.354, 10.085], [10.173, 4.445, 13.68], [3.418, 9.474, 7.571], [2.801, 4.317, 13.714], [8.483, 7.932, 8.516], [4.434, 1.602, 15.825], [4.455, 5.193, 6.02], [5.246, 6.572, 5.658], [1.819, 4.564, 6.384], [5.099, 0.971, 12.184], [4.248, 5.209, 7.678], [9.338, 7.469, 15.716], [0.902, 3.708, 10.511], [1.366, 6.178, 12.512], [10.286, 4.763, 11.048], [0.328, 7.123, 8.98], [6.438, 7.17, 11.801], [5.028, 10.695, 15.276], [2.357, 4.298, 10.964], [0.644, 3.569, 8.889], [4.739, 2.2, 7.734], [10.146, 8.079, 6.606], [4.772, 8.794, 6.995], [8.126, 7.245, 11.618], [6.522, 4.073, 8.069], [7.016, 1.912, 6.456], [3.622, 9.763, 9.174], [6.17, 6.789, 8.116], [6.461, 0.546, 11.245], [5.922, 2.996, 6.978], [5.887, 7.631, 6.742], [7.701, 1.425, 10.501], [8.675, 8.676, 7.09], [-0.033, 0.255, 12.878], [8.685, 10.321, 7.139], [0.714, 2.288, 11.236], [0.257, 4.085, 6.281], [2.465, 3.141, 6.906], [9.168, 6.615, 12.632], [2.119, 8.528, 7.424], [7.323, 1.287, 8.905], [10.026, 3.853, 7.735], [3.101, 0.407, 6.838], [5.366, 3.873, 5.718], [5.506, 5.82, 11.702], [0.922, 7.451, 7.487], [6.69, 3.227, 12.496], [6.413, 4.815, 12.57], [9.201, 5.213, 8.135], [2.655, 5.139, 12.375], [5.439, 5.326, 10.154], [3.167, 1.871, 7.586], [7.318, 8.254, 6.252], [9.463, 2.931, 23.023], [8.108, 9.935, 24.483], [2.857, 6.431, 24.493], [8.108, 6.43, 24.485], [9.476, 6.43, 23.016], [6.806, 4.678, 24.122], [9.475, 9.932, 23.014], [9.336, 2.909, 20.938], [-0.003, 7.895, 14.705], [6.743, 8.125, 19.856], [1.561, 8.18, 24.123], [6.813, 8.181, 24.114], [6.848, 10.814, 19.265], [8.049, 1.195, 22.533], [5.658, 2.933, 24.551], [5.282, 5.635, 17.332], [0.297, 10.188, 17.844], [2.799, 4.673, 22.542], [8.942, 9.088, 18.523], [1.553, 1.183, 24.13], [1.718, 8.869, 17.183], [4.351, 10.048, 20.865], [4.074, 6.884, 18.55], [3.965, 6.469, 16.039], [7.038, 9.062, 17.612], [0.405, 2.931, 24.552], [5.328, 4.679, 22.738], [5.328, 1.31, 20.23], [8.381, 5.456, 17.396], [4.223, 6.431, 23.02], [0.08, 4.678, 22.74], [5.668, 6.436, 24.543], [1.366, 2.786, 19.721], [6.76, 4.565, 16.233], [2.812, 8.183, 22.539], [5.327, 1.185, 22.738], [4.211, 2.932, 23.03], [9.5, 4.504, 18.878], [0.195, 3.026, 17.975], [9.328, 3.715, 16.495], [5.669, 9.93, 24.544], [8.519, 6.12, 15.261], [5.338, 8.183, 22.726], [6.895, 2.67, 20.253], [6.806, 1.184, 24.122], [4.052, 2.767, 20.938], [4.223, 9.933, 23.022], [3.556, 8.231, 16.991], [2.849, 2.934, 24.511], [2.314, 1.235, 20.366], [8.05, 4.672, 22.534], [8.144, 4.481, 20.401], [0.416, 6.435, 24.547], [6.442, 10.467, 16.07], [2.857, 9.934, 24.494], [4.362, 6.464, 20.976], [0.079, 1.185, 22.739], [2.798, 1.195, 22.544], [4.799, 8.143, 20.053], [10.185, 10.53, 15.885], [1.555, 4.678, 24.129], [8.1, 2.933, 24.502], [6.959, 5.108, 18.899], [0.09, 8.182, 22.73], [4.55, 3.802, 17.781], [8.063, 8.183, 22.529], [8.474, 1.224, 20.207], [8.6, 8.218, 20.362], [9.232, 10.007, 20.967], [0.415, 9.928, 24.546], [1.386, 1.364, 17.376], [9.104, 6.361, 20.838], [6.462, 8.973, 10.049], [8.522, 4.201, 14.769], [2.947, 4.786, 20.148], [7.483, 2.749, 13.778], [4.973, 9.14, 18.132], [9.502, 1.385, 18.51], [8.226, 8.662, 15.884], [6.767, 7.092, 17.33], [1.765, 5.442, 15.403], [3.142, 2.352, 17.23], [9.775, 6.895, 17.198], [1.783, 3.889, 17.062], [1.237, 10.304, 19.676], [1.296, 9.69, 14.547], [8.497, 10.44, 14.451], [6.413, 2.528, 17.176], [3.814, 1.296, 18.9]]}, "run_times": ["melt and quench of 2 cells with the learned potential PET-MAD, 64 runs (161 atoms): 2,574 to 8,389 s each on 4 vCPUs (AMD EPYC, Intel Xeon).", "r²SCAN relaxation, 128 runs (161 atoms): 114 to 1,259 s each on 16 vCPUs (AMD EPYC, Intel Xeon).", "HSE06 single point, 4 runs (161 atoms): 429 to 962 s each on 16 vCPUs (AMD EPYC, Intel Xeon)."]}